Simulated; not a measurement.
{"formula": "NdPd2O4", "space_group": "I4_1/a", "property": "surface energy and work function", "of": {"face": "(0 0 1)", "termination": "half a plane of Pd, with 2 O at 0.76 Å beneath it as cut"}, "method": {"name": "r²SCAN on a slab", "program": "our DFT code", "known_error": "In our r²SCAN tests, work functions were 0.2 eV too low on average and up to 0.7 (37 faces of 16 crystals), and five elements' mean surface energies within 21% of measurement; compounds' are untested."}, "notes": ["The surface stress is rough: in our test on one face of a metal, it went from 0.8 to 1.9 N/m with the mesh and the thickness.", "The cut leaves half of one plane on each side, and a face that ends in a whole plane can have very different values.", "The slab is bare and stoichiometric. A learned potential (PET-OMat) chose its cut and starting positions, from which r²SCAN relaxed it. A reconstruction may have been missed, and no other thickness was tried.", "The remaining notes are on the crystal's structure and ground state.", "Nd is calculated as trivalent, with its 4f electrons held in the core, so their moment and levels are left out. Its PAW file is pslibrary's, regenerated with an added f projector that was set by agreement with VASP."], "caution": "Some of these results are doubtful; see the notes after them.", "values": {"surface_energy_J_per_m2": 1.81, "work_function_eV": 4.77, "tensile_surface_stress_averaged_over_directions_N_per_m": -0.7, "outer_atoms_move_out_from_slab_middle_A": {"Pd": -0.66}}, "structure": {"origin_choice": 2, "cell": {"a": 5.87, "c": 10.19}, "sites": [["Nd", "4a", 0, 0.25, 0.125], ["Pd", "8d", 0, 0, 0.5], ["O", "16f", 0.1496, 0.0492, 0.3243]], "relaxed_in": "r²SCAN", "starting_structure": "a calculated one from the Materials Project", "slab": {"atoms": 84, "thickness_A": 15.3, "surface_cell": {"a": 5.87, "b": 11.74, "gamma": 90.0}}}, "ground_state": {"method": "r²SCAN", "program": "our DFT code", "energy_above_hull_meV_per_atom": 0, "magnetic_order_without_4f_moments": "none"}, "notes_on_the_results": {"notes": ["Relaxing forms new Pd–O bonds of 1.95 Å in place of severed ones.", "It moves Pd atoms by up to 1.6 Å, so the values are of a face that has rearranged, and may no longer end as it was cut.", "The slab loses the crystal's weak moments, of up to 0.04 μB, so its energy is counted from the crystal without them. A run can lose moments even where they would lower its energy, so a slab with moments may be lower.", "The cut breaks 11.6 Nd–O (2.51 Å) and 11.6 Pd–O (2.00 to 2.01 Å) bonds per nm², for the two new faces together."]}, "run_times": {"this_property": ["The learned potential PET-OMat, first guess at the structure, which DFT may not use (14 atoms): 8 s on 4 vCPUs (Intel Xeon).", "The learned potential PET-OMat, screening and relaxations of candidate slabs, 3 runs (at most 96 atoms): from 1.8 min (1 face) to 4.6 min (12 faces) on 16 vCPUs, summing to 9.1 min.", "Our DFT code, r²SCAN relaxation in a fixed cell (70 atoms, 24 k-points, spin-polarised, cell with vacuum, 7 steps): 24 s on one H100 GPU.", "Our DFT code, r²SCAN relaxation in a fixed cell, 3 runs (spin-polarised, cell with vacuum, 6 steps): from 4.1 min (42 atoms, 42 k-points) to 6.2 min (84 atoms, 28 k-points) on 16 vCPUs (AMD EPYC), summing to 16 min.", "Our DFT code, r²SCAN single point (70 atoms, 54 k-points, spin-polarised, cell with vacuum): 23 s on one H100 GPU.", "Our DFT code, r²SCAN single point, 7 runs: from 48 s (28 atoms, 650 k-points) to 6.1 min (42 atoms, 90 k-points, spin-polarised, cell with vacuum) on 16 vCPUs, summing to 19 min.", "Our DFT code, r²SCAN single point, 2 runs (14 atoms, 1,170 k-points, spin-polarised): 8.9 to 9.3 min each on 4 vCPUs (Intel Xeon).", "Together these used 13 vCPU-hours and 47 s of an H100.", "These runs were for 3 cuts of its faces together."]}}